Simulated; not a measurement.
{"formula": "NaBH4", "space_group": "P4_2/nmc", "property": "relaxed structure and ground state", "method": {"name": "vdW-DF2", "program": "VASP 6.6.1", "in_general": "The crystal is relaxed with density functional theory in VASP, a plane-wave PAW code, using vdW-DF2, a nonlocal van der Waals functional, with spin. DFT starts from a learned potential's guess (PET-MAD or PET-OMat) where that lies near the starting structure, and from the starting structure too where the guess goes far. A few collinear magnetic orders are tried wherever a moment survives, and the relaxation keeps the starting symmetry unless such an order lowers it. All this is at 0 K, for perfectly ordered crystals, without zero-point energy, spin–orbit coupling or a Hubbard U. VASP gives the energies, forces and stresses, and our own optimiser moves the atoms and the cell, with the stress corrected for the finite cutoff.", "caveats": ["At room temperature it is cubic, with its BH₄ ions oriented at random. This is the ordered tetragonal form that it takes when cold."]}, "structure": {"origin_choice": 2, "cell": {"a": 4.361, "c": 5.853}, "sites": [["Na", "2a", 0.75, 0.25, 0.75], ["B", "2b", 0.75, 0.25, 0.25], ["H", "8g", 0.25, 0.5213, 0.6305]], "relaxed_in": "vdW-DF2", "starting_structure": "a calculated one from the Materials Project", "before_relaxation": {"space_group": "P4_2/nmc", "origin_choice": 2, "cell": {"a": 4.276, "c": 5.799}, "sites": [["Na", "2a", 0.75, 0.25, 0.75], ["B", "2b", 0.75, 0.25, 0.25], ["H", "8g", 0.25, 0.5168, 0.6293]]}}, "values": {"volume_Å3_per_atom": 9.28, "density_g_per_cm3": 1.13, "formation_energy_eV_per_atom": -0.428, "band_gap_eV": 6.52, "least_direct_gap_eV": 6.57, "magnetic_order": "none"}, "notes_on_the_results": {"notes": ["Relaxed NaBH₄: space group P4_2/nmc, 12 atoms in the primitive cell, 9.28 Å³ per atom, 1.13 g/cm³", "Neighbours: Na has 12 H (4 at 2.44 and 8 at 2.58 Å). B has 4 H at 1.22 Å. H has 1 B at 1.22 Å and 3 Na (1 at 2.44 and 2 at 2.58 Å).", "Formation energy: −0.428 eV per atom, from bcc Na (space group Im-3m), α-rhombohedral B (space group R-3m) and H₂ molecules.", "Magnetism: no moments survive from a start with parallel spins.", "Band gap (vdW-DF2): 6.52 eV, indirect, from Γ to a point near k = (0, 0, 0.22). At their nearest, the two edges' k-points lie 0.24 Å⁻¹ apart. The least direct gap is 6.57 eV, at a point near k = (0, 0, 0.19). Here k is in the reciprocal axes of the conventional cell."]}, "run_times": {"this_calculation": ["VASP, vdW-DF2 single point (12 atoms, 36 k-points, spin-polarised, light settings): 19 s on 16 vCPUs (Intel Xeon).", "The learned potential PET-OMat, finite-difference Hessian to precondition DFT's relaxation, 2 runs (12 atoms): 10 to 12 s each on 4 vCPUs (AMD EPYC).", "VASP, vdW-DF2 relaxation, 2 runs (12 atoms): 38 s (245 k-points, 3 steps) and 40 s (36 k-points, 5 steps) on 16 vCPUs (Intel Xeon).", "VASP, vdW-DF2 single point with band energies (12 atoms, 96 k-points, bands at 88 k-points): 39 s on 16 vCPUs (AMD EPYC).", "Together these used 38 vCPU-minutes."]}}